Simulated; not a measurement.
{"material": "amorphous Sb₂₃Te₃₉Se₃₈", "family": "infrared chalcogenide glasses", "design": {"base": "Se", "second": "Sb", "second_percent": 23, "third": "Te", "third_percent": 39, "fourth": null, "fourth_percent": 0}, "nominal_atomic_percent": {"Sb": 23.0, "Se": 38.0, "Te": 39.0}, "method": "One cell of this glass, which learned potentials quenched from the melt and DFT then relaxed. One cell's values scatter about the glass's. The melts were cooled under a load, which was chosen to bring six trial glasses near their measured densities. So fast a quench leaves more disorder than a real glass has, and the composition may really crystallise or unmix. VASP then calculated the cells in r²SCAN+rVV10 at one k-point, without spin. A cell counts as relaxed if no force is over 0.15 eV/Å. A learned potential proposes how the ions follow a strain or a field, and directions in which it slides are pinned. That can leave one cell's modulus a fifth too high. The moduli are Voigt's averages, an upper bound. Neighbours are counted within 0.4 Å of the sum of their covalent radii but not across four-membered rings, and their means are over the atoms. The mean bond length averages each kind of bond's median. The formation energy is from the elements' crystals and molecules, whose runs had their own cutoff and k-meshes, with no correction. The electrons' responses are plain r²SCAN's. The spectrum is of independent electrons on a finer mesh, with the empty bands raised by HSE06's shift. Tauc's line is fitted where α is 100,000 to 400,000 per cm. The index is at 1550 nm, from that spectrum alone. The index leaves out the defects' absorption, below the Tauc gap or under 0.25 eV in r²SCAN. A nearly gapless cell's index can be a fifth from the others'.", "check_against_measurements": {"summary": "Against measurements on chalcogenide films and glasses, this method's mean error, and its root-mean-square error in a change, were: density 3% low and 4% (32 cases, and 1 with no value); Young's modulus 14% low and 20% (32 cases); index 7% high and 11% (18 cases); dielectric constant κ 4% high and 24% (8 cases, and 2 with no value); Tauc gap 22% low and 29% (27 cases). Over amorphous materials of all sorts, they were 1% high and 2% for 50 bond lengths, and 1% high and 13% for 53 coordination numbers. Between like materials the Tauc gap did no better than predicting no change. There were too few cases to judge dielectric constant κ. No formation energy or thermal conductivity was compared.", "properties": {"density": {"bar": "met", "least_change_taken_as_resolved": "10%"}, "Young's modulus": {"bar": "missed, with an error in a change of 20%, against a bar of 13% and 44% for predicting no change", "least_change_taken_as_resolved": "22%"}, "refractive index": {"bar": "missed, with an error in a change of 11%, against a bar of 3.5% and 22% for predicting no change", "least_change_taken_as_resolved": "13%"}, "mean bond length": {"bar": "missed, with an error in a change of 2.7% among films, against a bar of 2% and 22% for predicting no change", "least_change_taken_as_resolved": "4%"}, "mean coordination number": {"bar": "missed, with an error in a change of 13% (15% among films), against a bar of 10% and 69% for predicting no change", "least_change_taken_as_resolved": "17%"}}, "failed": {"Tauc gap, between like materials": "an error in a change of 29%, against a bar of 9% and 24% for predicting no change"}}, "atoms_in_the_cell": {"Sb": 24, "Se": 39, "Te": 40}, "density_g_per_cm3": 5.358, "youngs_modulus_gpa": 16.638, "mean_coordination": 2.33, "mean_bond_length_angstrom": 2.695, "formation_energy_ev_per_atom": -0.038, "bulk_modulus_gpa": 15.33, "shear_modulus_gpa": 6.306, "failures": [], "structure_from_the_learned_potential": {"cubic_cell_side_angstrom": 14.922, "positions_angstrom": {"Sb": [[5.017, 9.455, 8.852], [10.573, 14.059, 9.514], [6.607, 1.149, 9.032], [7.51, 13.417, 6.529], [8.707, 8.131, 10.383], [2.519, 10.002, 14.252], [9.744, 13.236, 3.83], [0.362, 9.377, 10.644], [10.383, 3.348, 11.74], [11.773, 11.43, 7.172], [5.117, 4.549, 0.36], [5.368, 11.357, 4.19], [6.489, 6.236, 7.748], [13.855, 7.429, 5.816], [1.034, 10.422, 6.835], [1.685, 4.593, 9.492], [13.548, 1.988, 9.857], [2.902, 1.169, 8.641], [5.521, 2.927, 5.89], [1.71, 13.253, 12.369], [2.385, 9.332, 2.902], [7.151, 1.63, 13.365], [12.715, 14.802, 2.173], [4.938, 4.586, 11.586]], "Se": [[0.624, 9.978, 1.145], [8.096, 2.388, 6.024], [13.801, 13.219, 0.227], [9.115, 11.882, 1.665], [6.172, 13.794, 3.659], [12.269, 12.672, 3.654], [8.189, 5.693, 9.676], [2.657, 12.652, 14.693], [7.681, 3.596, 0.03], [2.39, 10.519, 9.549], [4.575, 0.532, 10.558], [0.826, 6.416, 1.595], [10.658, 11.439, 9.531], [5.127, 0.494, 6.765], [8.919, 11.36, 5.47], [14.306, 9.77, 4.767], [4.178, 2.879, 13.452], [10.407, 2.41, 9.234], [14.909, 11.246, 12.513], [9.657, 1.021, 12.638], [1.229, 2.166, 10.663], [5.591, 6.383, 13.257], [5.286, 3.78, 8.315], [0.788, 7.902, 7.59], [5.281, 12.057, 6.705], [4.268, 9.137, 1.065], [4.332, 9.11, 6.222], [13.187, 4.176, 6.868], [1.871, 13.74, 8.538], [7.595, 13.469, 9.117], [7.204, 3.173, 11.307], [12.909, 2.928, 12.255], [6.916, 4.887, 3.624], [14.185, 5.482, 9.757], [4.498, 6.969, 9.306], [14.073, 11.311, 8.456], [2.884, 11.805, 3.642], [11.17, 1.687, 4.098], [11.267, 14.12, 7.018]], "Te": [[10.963, 4.72, 7.965], [13.276, 14.241, 10.659], [4.761, 12.059, 11.296], [11.29, 8.077, 7.283], [2.981, 3.111, 3.467], [13.328, 3.176, 1.056], [14.795, 5.55, 12.271], [2.013, 4.691, 0.077], [10.81, 12.11, 13.12], [3.653, 6.664, 5.768], [1.074, 1.075, 5.314], [13.094, 3.732, 3.872], [1.494, 3.847, 6.826], [14.806, 0.185, 13.797], [11.55, 7.955, 10.051], [5.02, 6.599, 3.369], [11.446, 6.449, 13.256], [9.01, 7.504, 13.808], [6.873, 13.192, 12.767], [6.313, 13.346, 1.094], [8.957, 4.787, 5.722], [1.95, 7.481, 12.214], [9.867, 13.886, 0.152], [1.379, 1.965, 1.365], [5.275, 9.474, 12.159], [14.677, 14.559, 7.287], [0.548, 14.438, 2.973], [11.743, 9.958, 0.477], [10.85, 9.009, 4.064], [9.369, 2.16, 2.316], [12.191, 7.681, 2.134], [4.104, 0.039, 0.69], [7.825, 9.072, 7.871], [8.279, 10.761, 12.972], [8.143, 8.745, 3.24], [5.309, 2.112, 2.252], [10.741, 3.934, 0.586], [8.269, 6.595, 1.555], [0.675, 5.39, 3.951], [13.323, 8.513, 13.717]]}}, "structure_relaxed_by_dft": {"cubic_cell_side_angstrom": 15.099, "positions_angstrom": {"Sb": [[5.589, 9.691, 8.766], [10.828, 14.205, 9.978], [6.797, 1.144, 9.109], [7.785, 13.631, 6.686], [9.308, 8.276, 9.92], [2.592, 10.02, 14.588], [9.982, 13.514, 4.055], [0.406, 9.77, 10.912], [10.653, 3.386, 11.574], [12.021, 11.519, 7.58], [4.954, 4.276, 0.296], [5.521, 11.441, 4.333], [6.735, 6.2, 7.907], [14.907, 7.234, 6.015], [1.259, 10.553, 7.069], [1.884, 4.705, 9.7], [13.888, 1.996, 9.953], [3.003, 1.198, 8.734], [5.461, 3.023, 6.063], [1.91, 13.467, 12.843], [2.496, 9.199, 3.047], [7.514, 1.671, 13.561], [13.069, 14.721, 2.447], [4.952, 4.17, 11.73]], "Se": [[0.677, 9.79, 1.341], [8.02, 2.482, 5.982], [14.069, 13.2, 0.559], [9.215, 12.323, 1.842], [6.098, 13.956, 3.838], [12.445, 12.703, 3.963], [8.91, 5.756, 9.407], [2.9, 12.675, 15.076], [7.649, 3.735, 0.047], [2.584, 10.616, 9.824], [4.716, 0.567, 10.625], [0.758, 6.309, 0.674], [11.045, 11.513, 9.974], [5.216, 0.565, 6.903], [9.11, 11.603, 5.568], [14.823, 9.599, 5.015], [4.416, 2.402, 13.59], [10.675, 2.068, 9.283], [0.135, 11.539, 12.858], [10.096, 1.385, 13.126], [1.362, 2.276, 10.811], [5.173, 6.058, 13.436], [5.486, 3.856, 8.548], [0.99, 8.151, 8.148], [5.53, 12.298, 6.83], [4.334, 9.057, 1.138], [4.353, 9.265, 6.498], [13.274, 3.275, 6.404], [1.857, 13.999, 8.642], [7.814, 13.652, 9.283], [7.432, 3.18, 11.434], [13.154, 3.07, 12.334], [6.892, 4.967, 3.588], [14.529, 5.518, 9.782], [5.364, 7.302, 9.826], [14.468, 11.681, 8.53], [3.015, 11.697, 3.768], [10.958, 1.854, 4.165], [11.442, 14.136, 7.438]], "Te": [[11.305, 4.344, 7.693], [13.625, 14.47, 10.866], [4.603, 12.165, 11.439], [11.972, 7.173, 6.734], [2.529, 3.666, 3.318], [13.046, 3.21, 0.891], [14.604, 5.811, 12.335], [1.851, 4.223, 14.74], [10.693, 12.456, 13.394], [3.604, 6.73, 6.32], [1.051, 1.357, 5.382], [12.637, 3.78, 3.806], [1.747, 4.208, 6.966], [14.84, 0.075, 14.235], [12.06, 8.434, 9.155], [4.952, 6.631, 3.86], [11.13, 6.768, 12.909], [8.64, 7.786, 13.436], [6.675, 13.547, 12.887], [6.422, 13.955, 1.285], [8.87, 4.858, 5.407], [1.684, 7.676, 12.448], [10.155, 14.25, 0.382], [1.111, 1.894, 1.327], [5.258, 9.809, 12.69], [14.903, 15.072, 7.501], [0.742, 14.606, 3.292], [11.452, 10.114, 0.399], [10.053, 8.298, 4.046], [9.182, 2.391, 2.273], [11.984, 7.817, 2.141], [3.959, 0.115, 0.949], [8.115, 9.062, 7.469], [8.064, 11.14, 13.301], [7.901, 9.079, 2.456], [4.913, 2.12, 2.714], [10.721, 4.562, 1.278], [7.857, 6.852, 0.867], [0.373, 5.775, 3.155], [13.02, 8.768, 13.733]]}}, "run_times": ["melt and quench on a learned NEP in LAMMPS, and an anneal on PET-MAD-S 1.6, 6 runs (97 to 103 atoms): 754 to 1,338 s each on 4 vCPUs (AMD EPYC, Intel Xeon).", "r²SCAN+rVV10 relaxation in VASP, 6 runs (97 to 103 atoms): 641 to 3,173 s each on 16 vCPUs (AMD EPYC, Intel Xeon).", "r²SCAN response to a field in VASP (97 atoms): 1,533 s on 16 vCPUs (Intel Xeon).", "r²SCAN+rVV10 force constants in VASP (97 atoms): 506 s on 16 vCPUs (Intel Xeon).", "r²SCAN+rVV10 elastic constants in VASP, 6 runs (97 to 103 atoms): 828 to 1,763 s each on 16 vCPUs (AMD EPYC, Intel Xeon).", "HSE06 levels in VASP, 4 runs (97 to 103 atoms): 183 to 610 s each on 16 vCPUs (AMD EPYC, Intel Xeon).", "r²SCAN optical spectrum in VASP, 4 runs (97 to 103 atoms): 429 to 910 s each on 16 vCPUs (AMD EPYC, Intel Xeon).", "r²SCAN response to a field in VASP, with no result, 3 runs: 123 to 139 s each on 16 vCPUs (AMD EPYC, Intel Xeon)."]}